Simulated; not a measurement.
{"formula": "MgTeO4", "space_group": "P2/c", "property": "electronic permittivity and Born charges", "method": {"name": "HSE06 perturbation theory, with the ions held, on the structure from r²SCAN", "program": "dft", "known_error": "In our tests of HSE06 on 19 crystals without moments, the electronic permittivity was typically 2% from the measured one, and at worst 35% too low."}, "notes": ["The indices and the reflectance, at normal incidence, hold well below the gap and above the vibrations, and the polarisability is by Clausius and Mossotti's relation. A single permittivity is a mean over directions, and the single index and the reflectance follow from the mean electronic permittivity. The principal indices are listed lowest first, and the birefringence is their spread.", "Tensors have x along a and y in the plane of a and b, and a Born tensor is that of the atom at its site's listed position, with a row for each direction of the field. An element's sites are numbered in the structure's order.", "The structure's stability wasn't tested in HSE06.", "The values leave out spin–orbit coupling.", "The remaining notes are on the crystal's structure and ground state.", "The gap in r²SCAN is typically 20 to 30% too narrow, by our tests."], "values": {"electronic_permittivity": 3.46, "refractive_index": 1.86, "principal_refractive_indices": [1.782, 1.865, 1.934], "birefringence": 0.152, "reflectance_below_the_gap": 0.091, "electronic_polarisability_Å3_per_formula_unit": 7.11, "electronic_permittivity_tensor": [[3.18, 0, 0.08], [0, 3.48, 0], [0.08, 0, 3.73]], "born_charges_e": [{"site": "Mg", "mean": 2.41, "tensor": [[2.65, 0, 0], [0, 2.39, 0], [0.11, 0, 2.19]]}, {"site": "Te", "mean": 4.87, "tensor": [[3.8, 0, 0.07], [0, 4.91, 0], [-0.01, 0, 5.9]]}, {"site": "O1", "mean": -1.78, "tensor": [[-1.76, -0.43, -0.31], [-0.53, -1.9, -0.22], [-0.25, -0.02, -1.68]]}, {"site": "O2", "mean": -1.86, "tensor": [[-1.46, -0.21, 0.28], [-0.23, -1.75, -0.4], [0.2, -0.57, -2.37]]}]}, "structure": {"cell": {"a": 4.689, "b": 5.599, "c": 5.038, "beta": 93.11}, "sites": [["Mg", "2e", 0, 0.1525, 0.25], ["Te", "2f", 0.5, 0.6662, 0.25], ["O", "4g", 0.24, 0.1229, 0.5949], ["O", "4g", 0.2818, 0.395, 0.0665]], "relaxed_in": "r²SCAN", "starting_structure": "a calculated one from the Materials Project"}, "ground_state": {"method": "r²SCAN", "program": "dft", "energy_above_hull_meV_per_atom": 0, "magnetic_order": "none"}, "run_times": {"this_property": ["HSE06 single point (12 atoms, 36 k-points): 8 s on 16 vCPUs (AMD EPYC).", "HSE06 DFPT permittivity and Born charges with their ground state (12 atoms, 36 k-points, further k-points of its own for the field's response): 47 s on 16 vCPUs (AMD EPYC).", "Together these used 15 vCPU-minutes."]}}